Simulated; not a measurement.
{"formula": "WMoSe2S2", "space_group": "P-6m2", "property": "point defect", "of": {"defect": "Se on S's site"}, "method": {"name": "r²SCAN+rVV10 supercell at one k-point, searched from several starting structures in PBEsol, corrected for its size, and set against HSE06's band edges", "program": "VASP 6.6.1, with our DFT code for the band edges and the permittivity, and pydefect 0.10.1 for the correction"}, "notes": ["Charges from +2 to −2 were calculated, in a supercell of 54 atoms whose images lie 9.7 Å apart. There, at one mean-value k-point, away from Γ, VASP relaxed 13 defect structures with PBEsol, and then, with r²SCAN+rVV10, the best at each charge that the defect held. A relaxation stops, often at its first step in the second functional, once it is predicted to gain under 4 meV more in the first or 8 meV in the second, and that gain is counted. One that runs out of steps may have up to 50 meV left. The size correction (after Kumagai and Oba) uses a static permittivity of 6.1 to 14.9 by axis.", "An electron that might trap itself beside it wasn't sought. Only the nearest neighbours are listed, so longer bonds may be left out."], "caution": "The crystal's structure or ground state is in some doubt; see the notes after the results.", "structure": {"cell": {"a": 3.232, "c": 12.814}, "sites": [["W", "1a", 0, 0, 0], ["Mo", "1d", "1/3", "2/3", 0.5], ["Se", "2g", 0, 0, 0.3687], ["S", "2h", "1/3", "2/3", 0.1204]], "relaxed_in": "r²SCAN+rVV10", "starting_structure": "a calculated one from the Alexandria database"}, "values": {"host_band_gap_eV": 1.25, "stable_charges": [0], "transition_levels": [], "formation_energy_with_fermi_level_at_valence_band_top_eV": {"0": -0.06}, "formation_energy_with_fermi_level_in_mid_gap_eV": -0.06, "growth_for_these_energies": {"favours_the_defect": "most", "chemical_potentials_from_elements_at_0_K_eV": {"Se": 0.0, "S": -0.45}, "in_equilibrium_with": ["the phases into which the crystal would decompose, in its place", "solid WS₂ from the Materials Project", "solid MoSe₂ from the Materials Project", "solid W₂MoSe₆ from our own calculations"]}, "opposite_growth": {"chemical_potentials_from_elements_at_0_K_eV": {"Se": 0.0, "S": -0.36}, "in_equilibrium_with": ["the phases into which the crystal would decompose, in its place", "solid MoSe₂ from the Materials Project", "solid Mo₃Se₄S₂ from our own calculations"], "adds_to_formation_energy_eV": 0.09}}, "ground_state": {"method": "r²SCAN+rVV10", "program": "our DFT code", "energy_above_hull_meV_per_atom": 13, "magnetic_order": "none"}, "notes_on_the_results": {"notes": ["Aligned by the mean electrostatic potential, HSE06's valence-band top lies 0.23 eV below r²SCAN+rVV10's, and its conduction-band bottom 0.10 eV above r²SCAN+rVV10's, whose gap is 0.93 eV with the supercell's settings. These values leave out spin–orbit coupling, which narrows the ground state's gap by 0.04 eV. Unless it is said below, a deep level stays put while those edges move, so its depth changes by that edge's shift.", "The defect is neutral at every Fermi level, with no level in the gap.", "At a charge of 0, it has 3 W at 2.54 Å, where S had 3 W at 2.42 Å.", "These energies put the crystal 13 meV per atom above its competing phases of other formulas, which is within the functional's error, so it is taken as level with them, which narrows the chemical potentials' range or fixes them.", "When neutral it costs about nothing, so it mixes freely with the host.", "The remaining notes are on the crystal's structure and ground state.", "At its size, the gap in r²SCAN+rVV10 is typically 20 to 40% too narrow, by our tests, and can be under half the real one."], "on_the_method": {"known_error": "This sort of defect wasn't checked systematically, but donors' levels deeper than 0.1 eV were 0.4 eV from measured ones on average, and anion vacancies' 0.6 eV; formation energies were 0.5 eV off for Schottky and Frenkel pairs, nearly all in halides, and a like calculation of neutral oxygen vacancies was 0.8 eV off."}}, "run_times": {"this_property": ["Our DFT code, r²SCAN single point, 2 runs (6 atoms): 3 s (98 k-points) and 6 s (432 k-points) on 4 vCPUs (AMD EPYC).", "Our DFT code, r²SCAN single point with band energies, 3 runs (6 atoms): from 6 s (300 k-points, bands at 12 k-points) to 20 s (300 k-points, bands at 124 k-points) on 4 vCPUs, summing to 35 s.", "Our DFT code, HSE06 single point with band energies (6 atoms, 243 k-points, bands at 2 k-points): 54 s on 16 vCPUs (Intel Xeon).", "Our DFT code, HSE06 single point (6 atoms, 243 k-points): 59 s on 16 vCPUs (AMD EPYC).", "Our DFT code, r²SCAN DFPT Γ-point phonons, permittivity and Born charges with their ground state (6 atoms, 300 k-points, further k-points of its own for the field's response): 19 s on 16 vCPUs (AMD EPYC).", "pydefect, finite-size charge corrections, 11 runs: 2 to 3 s each on 4 vCPUs (AMD EPYC), summing to 31 s.", "Its runs, timed or not, include those on the perfect crystal, and any on an element, but not those behind its hull of competing phases."]}}